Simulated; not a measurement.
{"formula": "Rh2O3", "space_group": "R-3c", "property": "an insulator's gap by self-consistent GW, with excitons in the screening", "method": {"name": "QSGW with the vertex, starting from the crystal as relaxed in r²SCAN", "program": "VASP 6.6.1; our DFT code", "as_run": ["QSGW with the vertex, by VASP on top of our DFT code's G₀W₀, on the structure that r²SCAN relaxed in our DFT code, without spin–orbit coupling or phonons. Starting from HSE06, the levels and orbitals are iterated in both G and the screening, first plainly and then with the attraction between electrons and holes in the screening."], "by_quantity": ["band gap, least direct gap: QSGW with the vertex"], "in_general": "Quasiparticle self-consistent GW, with a vertex that adds the attraction between electrons and holes to its screening, and so removes most of plain QSGW's excess. A like method missed measured gaps by 0.3 eV on average over 101 crystals (Großmann and colleagues, 2025). Spin–orbit coupling and phonons, which both narrow gaps, are left out. Our DFT code calculates the first step and VASP the further cycles. Our own scripts extrapolate the first step in plane waves and k-points, add the cycles' change, corrected for their coarse mesh, and interpolate onto denser bands.", "caveats": ["The vertex's step is from 16 k-points, with 36 filled bands and 17 empty ones. The numerical error is about ±0.28 eV, its largest part from the vertex's bands and cycles."]}, "notes": ["QSGW with the vertex, by VASP on top of our DFT code's G₀W₀, on the structure that r²SCAN relaxed in our DFT code, without spin–orbit coupling or phonons. Starting from HSE06, the levels and orbitals are iterated in both G and the screening, first plainly and then with the attraction between electrons and holes in the screening.", "The attraction between electrons and holes makes the electrons screen more strongly, and that is what narrows the gap."], "values": {"band_gap_by_QSGW_with_the_vertex_in_eV": 2.11, "least_direct_gap_by_QSGW_with_the_vertex_in_eV": 2.25}, "structure": {"cell": {"a": 5.139, "c": 13.879}, "sites": [["Rh", "12c", 0, 0, 0.151], ["O", "18e", 0.2998, 0, 0.25]], "relaxed_in": "r²SCAN", "starting_structure": "a calculated one from the Materials Project"}, "notes_on_the_results": {"notes": ["Band gap by QSGW with the vertex: 2.11 eV, indirect, from Γ to the zone-boundary point k = (0, 0.5, 1). The least direct gap is 2.25 eV, at a point near k = (0, 0.27, 0.36). Here k is in the reciprocal axes of the conventional cell.", "Between the two edge states HSE06 gives a gap of 2.53 eV, one step of GW from it gives 2.56, QSGW gives 2.45 and QSGW with the vertex gives 2.11."], "on_the_method": {"uncertainty_of_the_calculation": {"band gap": "0.28 eV"}}}, "run_times": {"this_calculation": ["Our DFT code, G₀W₀@HSE06 quasiparticle energies with their ground state (10 atoms, 4×4×4 k-mesh, 292 bands, 100 eV screening cutoff): 5.6 min on 4 vCPUs (Intel Xeon).", "Our DFT code, G₀W₀@HSE06 quasiparticle energies with their ground state (10 atoms, 128 k-points, 292 bands, 100 eV screening cutoff): 3.9 min on 16 vCPUs (AMD EPYC).", "Our DFT code, G₀W₀@r²SCAN quasiparticle energies with their ground state, 4 runs (10 atoms, 4 k-points): from 6 s (292 bands, 100 eV screening cutoff) to 17 min (1,974 bands, 400 eV screening cutoff) on 4 vCPUs (Intel Xeon), summing to 20 min.", "Our DFT code, r²SCAN single point with band energies (10 atoms, 6×6×6 k-mesh, bands at 21 k-points): 6 s on 4 vCPUs (Intel Xeon)."]}}